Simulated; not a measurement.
{"formula": "SrCuTeF", "space_group": "P4/nmm", "property": "point defect", "of": {"defect": "interstitial H"}, "method": {"name": "HSE06 supercell at one k-point, with the atoms held where r²SCAN left them after a search in PBEsol, and corrected for its size", "program": "VASP 6.6.1, with our DFT code for the band gap and the permittivities, and pydefect 0.10.1 for the correction", "known_error": "Hydrogen's levels were 0.09 eV from measured ones on average in eight semiconductors."}, "notes": ["Charges from +1 to −1 were calculated, in a supercell of 48 atoms whose images lie 9.5 Å apart. There, at one mean-value k-point, away from Γ, VASP relaxed twelve defect structures with PBEsol, and then, with r²SCAN, the best at each charge that the defect held. A relaxation stops, often at its first step in the second functional, once it is predicted to gain under 4 meV more in the first or 8 meV in the second, and that gain is counted. One that runs out of steps may have up to 50 meV left. The size correction (after Kumagai and Oba) uses a static permittivity of 12.1 to 13.1 by axis.", "Only its likeliest places were calculated, so a lower one may have been missed. Only the nearest neighbours are listed, so longer bonds may be left out.", "The remaining notes are on the crystal's structure and ground state.", "r²SCAN puts Cu's and Ag's filled d levels too high, so such a compound's gap is typically 0.6 to 1.1 eV too narrow, and can close.", "With spin–orbit coupling a gap in r²SCAN is usually too narrow, so it needn't be nearer the real one than the gap without."], "caution": "Some of these results are doubtful; see the notes after them.", "structure": {"origin_choice": 2, "cell": {"a": 4.24, "c": 9.206}, "sites": [["Sr", "2c", 0.25, 0.25, 0.3542], ["Cu", "2a", 0.75, 0.25, 0], ["Te", "2c", 0.25, 0.25, 0.8262], ["F", "2b", 0.75, 0.25, 0.5]], "relaxed_in": "r²SCAN", "starting_structure": "a calculated one from the Materials Project"}, "values": {"host_band_gap_eV": 2.54, "stable_charges": [1, -1], "further_charges_may_be_stable": true, "transition_levels": [{"charges": "+1/-1", "above_valence_band_eV": 0.76, "below_conduction_band_eV": 1.79}]}, "ground_state": {"method": "r²SCAN", "program": "our DFT code", "energy_above_hull_meV_per_atom": 11, "magnetic_order": "none"}, "notes_on_the_results": {"notes": ["VASP then ran HSE06 on four of the defect's structures and on the perfect cell, with the atoms held. Those are the states that were stable in r²SCAN or might become so, and the hybrid hasn't tested any other charge. The valence-band top is the perfect cell's highest level, moved by r²SCAN's step from its k-point to the true top, and the gap of 2.5 eV is HSE06's by our DFT code. These values leave out spin–orbit coupling, which narrows the ground state's gap by 0.15 eV.", "As the Fermi level rises through the gap, the defect's charge goes from +1 to −1. (+1/−1) lies 0.76 eV above the valence-band top and 1.79 eV below the conduction-band bottom. It takes more than one electron at once, but there the charge 0 lies 0.06 eV higher, so near that a negative U isn't shown.", "Counting from the valence-band top, the study from r²SCAN's energies, in the same gap, has (+1/0) at 0.62 eV; (0/−1) at 0.88 eV.", "At a charge of +1, it has 1 Te at 1.77 Å and 1 Cu at 2.05 Å, and 2 Cu atoms have moved 0.6 to 0.7 Å away from it. At a charge of −1, it has 2 Cu at 1.60 Å and 1 Sr at 2.12 Å, and 2 Cu atoms have moved 1.0 Å towards it.", "HSE06 often makes so wide a gap too narrow, by a few tenths of an eV or, in the widest, by over 2 eV, so levels may lie further from one edge or both than is given, and one just inside the true gap may be missed."]}, "run_times": {"this_property": ["Our DFT code, r²SCAN single point (8 atoms, 64 k-points): 6 s on 4 vCPUs (AMD EPYC).", "Our DFT code, HSE06 single point (8 atoms, 64 k-points): 17 s on 16 vCPUs (AMD EPYC).", "Our DFT code, r²SCAN single point with band energies (8 atoms, 128 k-points, bands at 4 k-points): 9 s on 4 vCPUs (AMD EPYC).", "Our DFT code, r²SCAN DFPT Γ-point phonons, permittivity and Born charges with their ground state (8 atoms, 100 k-points, further k-points of its own for the field's response): 28 s on 16 vCPUs (AMD EPYC).", "pydefect, finite-size charge corrections, 19 runs: 2 to 5 s each on 4 vCPUs (AMD EPYC), summing to 60 s.", "Its runs, timed or not, include those on the perfect crystal, and the semilocal search for the defect's structures."]}}